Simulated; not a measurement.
{"formula": "BaNi2P2", "space_group": "I4/mmm", "property": "core-level binding energy in X-ray photoemission", "of": {"line": "P 2p3/2"}, "method": {"name": "HSE06 without the valence electrons' spin–orbit coupling, with a core electron lifted to the Fermi level on one atom in a supercell of 45 atoms, and the valence electrons relaxed (ΔSCF)", "program": "dft", "known_error": "In our tests without moments, this calculation in HSE06 missed 25 measured lines of B to Ti by 0.45 eV on average, mostly on the low side."}, "notes": ["The energies are the calculation's own, with no measured line to set their scale. In the supercell, the DFT code's search for a lower state of the electrons was off. Satellites, vibrations and surfaces are left out."], "structure": {"cell": {"a": 3.906, "c": 12.024}, "sites": [["Ba", "2a", 0, 0, 0], ["Ni", "4d", 0, 0.5, 0.25], ["P", "4e", 0, 0, 0.3398]], "relaxed_in": "r²SCAN", "starting_structure": "a calculated one from the Materials Project"}, "values": {"binding_energy_from_the_fermi_level_eV": 128.49, "counted_from": "the Fermi level"}, "ground_state": {"method": "r²SCAN", "program": "dft", "energy_above_hull_meV_per_atom": 0, "magnetic_order": "none"}, "notes_on_the_results": {"notes": ["The same calculation in plain r²SCAN gives 130.37 eV. Part of that difference is the core's own, and alike in all of the element's crystals."]}, "run_times": {"this_property": ["HSE06 single point (5 atoms, 243 k-points): 24 s on 16 vCPUs (AMD EPYC).", "HSE06 ΔSCF core-level binding energy from a ground state and a spin-polarised core-hole run (45 atoms, 3×3×3 k-mesh): 35 min on 32 vCPUs (Intel Xeon).", "r²SCAN single point (5 atoms, 243 k-points): 3 s on 4 vCPUs (AMD EPYC).", "r²SCAN ΔSCF core-level binding energy from a ground state and a spin-polarised core-hole run (45 atoms, 3×3×3 k-mesh): 69 s on 16 vCPUs (AMD EPYC).", "Together these used 19 vCPU-hours."]}}